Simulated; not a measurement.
{"conductor": "Al3Sc (L12)", "boundary": "Σ11 (113)[1-10] symmetric tilt boundary", "disorientation_deg": 50.5, "guest": "W in place of Sc", "series": ["The resistance that guests add to the Σ11 (113)[1-10] symmetric tilt boundary of Al3Sc (L12)", "The resistance that W adds to conductors' grain boundaries"], "method": "Landauer transmission at zero bias between two semi-infinite perfect crystals, from plane-wave PAW DFT in our DFT code, in r²SCAN, PBEsol and LAK (the meta-GGA of Lebeda, Aschebrock and Kümmel), all on one structure. The junction's potential comes from a slab of 156 atoms, with about 15 Å or more of each crystal, k-points that span 38 Å or more, a Gaussian smearing of 0.1 eV and no search for lower electronic states. Each crystal's potential comes from a bulk run of its own. The plane waves fade out smoothly around 330 eV in r²SCAN, 330 eV in PBEsol and 570 eV in LAK. The conductance per area, G, is averaged over the electrons' energies at 300 K, with the atoms at rest, and is summed over 568 inequivalent k-points in r²SCAN, which the program refined. With G₁ and G₂ the perfect crystals' ballistic conductances, the specific resistance is 1/G − (1/G₁ + 1/G₂)/2, a formula that takes the arriving electrons' directions to be randomised. 1 fΩ m² is 10⁻¹⁵ Ω m². Those sizes and methods are of the cell with 1.81 guests per nm². The clean boundary has the same cutoffs, in its own repeat.", "structure_found_by": "The clean boundary is flat, ordered and at 0 K. 1,468 trials on interatomic potentials, ranked by the learned potential PET-MAD, proposed its forms, at the crystal's own composition. r²SCAN relaxed the best in a periodic bicrystal, whose boundaries are about 14 Å apart, and this is the lowest that ended soundly, or the simplest that ties with it. It was then set between two perfect crystals at r²SCAN's lattice, which were held at the offset of that bicrystal's grains, and r²SCAN relaxed the 19 Å between them again, in a slab with about 7 Å or more of each. At 0.9 guests per nm², a learned potential proposed the guest's sites, r²SCAN relaxed 4 of them, and the lowest sound one was taken. Each denser cell starts from that site in a smaller repeat, with no new search, so it needn't be the lowest form at its coverage, and whether it would form wasn't calculated. Every cell was relaxed as a bicrystal with guests at one of its two boundaries, whose grains could part and slide, and then between perfect crystals as the clean one was. The guests are an ordered array, and not a random one. The dilute guest had no moment over 0.1 μB, so no cell has spin.", "tests": "On 15 ordered grain boundaries in 11 conductors, 25 Å of each crystal in the slab changed the resistance by at most 0.5%. Relaxing a region about 10 Å thicker around each of those boundaries changed its resistance by at most 2%. As a second code, SIESTA with TBtrans repeated 200 of our smaller ordered boundaries in PBEsol, on the same structures and by the same formula. Of those, 95 had a guest, and 183 were drawn at random. It gave no result on 2 more. Our DFT code's whole resistance differed from SIESTA's by a median 1.3%, and by at most 20%. In seven null tests, in which the guest was the host's own atom in a shaken supercell, the resistance came within 1.5% of the clean boundary's, and our margin for a real change is twice that. Without the refined run, what the guests add in the main method moved by a median 0.2% of the clean boundary's resistance, and by at most 3%, in 51 cells of 19 cases. A null test at copper's coherent twin was then 3.6% off, so without that run the margin is 7% at a boundary that reflects under a tenth.", "lab_check": "We found no usable measurement of what a known amount of an impurity adds to a boundary's resistance. On elemental metals' clean boundaries this method missed its lab check, as in earlier studies, since real polycrystals resisted up to several times as much.", "the_dilute_site": {"about": "In r²SCAN, PBEsol and RPBE, on r²SCAN's structures, scaled to each method's lattice, at a fixed length and at 0 K. A negative energy favours the boundary over the guest's lowest such site in the bulk. In 20 tests, twice the area moved such an energy by about 0.04 eV on average (3 to 6% of the mean size), and by 0.2 eV at most. The lab check above isn't of these energies.", "sort": "in place of Sc", "distance_from_the_boundary's_plane_A": 1.63, "segregation_energy_eV": {"r²SCAN": -0.88, "PBEsol": -0.81, "RPBE": -0.8}}, "by_coverage": [{"guests_per_nm2": 0.9, "guests'_spacing_along_their_rows_and_between_those_A": [10.0, 11.1], "doubts": ["Some of these results are doubtful; see the notes after them."], "results": {"r²SCAN": {"specific_resistance_fOhm_m2": 1.76, "conductance_per_fOhm_m2": 0.2849, "perfect_crystal's_ballistic_conductance_per_fOhm_m2": 0.572, "percent_of_channels_reflected": 50.2, "program's_estimate_of_the_k_sum's_error_in_the_conductance_percent": 0.8}, "PBEsol": {"specific_resistance_fOhm_m2": 1.74, "conductance_per_fOhm_m2": 0.2871, "perfect_crystal's_ballistic_conductance_per_fOhm_m2": 0.575, "percent_of_channels_reflected": 50.1, "program's_estimate_of_the_k_sum's_error_in_the_conductance_percent": 0.7}, "LAK": {"specific_resistance_fOhm_m2": 1.79, "conductance_per_fOhm_m2": 0.2826, "perfect_crystal's_ballistic_conductance_per_fOhm_m2": 0.571, "percent_of_channels_reflected": 50.5, "program's_estimate_of_the_k_sum's_error_in_the_conductance_percent": 0.8}}, "clean_boundary's_specific_resistance_fOhm_m2": {"r²SCAN": 1.74, "PBEsol": 1.71, "LAK": 1.78}, "added_resistance_fOhm_m2": {"r²SCAN": 0.02, "PBEsol": 0.03, "LAK": 0.01}, "added_as_percent_of_the_clean": {"r²SCAN": 1, "PBEsol": 2, "LAK": 1}, "agreement": "The change is within our margin of 3% in every method.", "in_r²SCAN": {"guest's_neighbours_within_1.25_times_its_shortest_bonds_A": {"Al": [2.66, 2.66, 2.71, 2.76, 2.76, 2.8, 2.8, 2.98, 2.98, 3.13], "Sc": [2.93]}, "widening_over_the_clean_boundary_A": -0.04, "grains'_slide_from_the_start_A": 0.02, "largest_change_in_a_distance_under_3.5_A_from_the_start_A": 0.01, "guest's_Bader_charge_e": -2.87}, "notes_on_the_results": {"doubts": ["In r²SCAN and PBEsol and LAK this cell or the clean one lacks the second, refined self-consistent run, so their difference is less sure."]}}, {"guests_per_nm2": 1.81, "guests'_spacing_along_their_rows_and_between_those_A": [5.8, 9.6], "doubts": ["Some of these results are doubtful; see the notes after them."], "results": {"r²SCAN": {"specific_resistance_fOhm_m2": 1.56, "conductance_per_fOhm_m2": 0.302, "perfect_crystal's_ballistic_conductance_per_fOhm_m2": 0.573, "percent_of_channels_reflected": 47.3, "program's_estimate_of_the_k_sum's_error_in_the_conductance_percent": 0.6}, "PBEsol": {"specific_resistance_fOhm_m2": 1.56, "conductance_per_fOhm_m2": 0.3031, "perfect_crystal's_ballistic_conductance_per_fOhm_m2": 0.575, "percent_of_channels_reflected": 47.3, "program's_estimate_of_the_k_sum's_error_in_the_conductance_percent": 0.6}, "LAK": {"specific_resistance_fOhm_m2": 1.58, "conductance_per_fOhm_m2": 0.3002, "perfect_crystal's_ballistic_conductance_per_fOhm_m2": 0.571, "percent_of_channels_reflected": 47.4, "program's_estimate_of_the_k_sum's_error_in_the_conductance_percent": 0.7}}, "clean_boundary's_specific_resistance_fOhm_m2": {"r²SCAN": 1.74, "PBEsol": 1.71, "LAK": 1.78}, "added_resistance_fOhm_m2": {"r²SCAN": -0.17, "PBEsol": -0.15, "LAK": -0.2}, "added_as_percent_of_the_clean": {"r²SCAN": -10, "PBEsol": -9, "LAK": -11}, "agreement": "All 3 methods with a value have it lower the resistance, by 9% to 11%.", "in_r²SCAN": {"guest's_neighbours_within_1.25_times_its_shortest_bonds_A": {"Al": [2.65, 2.65, 2.7, 2.76, 2.76, 2.91, 2.91, 2.93, 2.93, 3.17], "Sc": [2.92]}, "widening_over_the_clean_boundary_A": -0.1, "grains'_slide_from_the_start_A": 0.12, "largest_change_in_a_distance_under_3.5_A_from_the_start_A": 0.11, "guest's_Bader_charge_e": -2.66}, "notes_on_the_results": {"doubts": ["In r²SCAN and PBEsol and LAK this cell or the clean one lacks the second, refined self-consistent run, so their difference is less sure."]}}], "the_boundary": {"about": "In r²SCAN, for the clean boundary in the periodic bicrystal. A bond joins unlike atoms within 3.61 Å. An atom is disturbed if its neighbours lie, as a root mean square, over a tenth of the shortest bond from their places in either grain.", "lattice_constants_A": [4.087, 4.087, 4.087], "energy_J_m2": 0.538, "excess_volume_A3_per_A2": 0.29, "repeat's_area_A2": 55.4, "the_boundary's_plane_is": "a mirror", "disturbed_atoms_per_nm2": 21.7, "net_bonds_missing_per_nm2": 7.2, "shortest_distances_A": {"bicrystal": {"Al–Al": 2.71, "Al–Sc": 2.82, "Sc–Sc": 2.94}, "bulk": {"Al–Al": 2.89, "Al–Sc": 2.89, "Sc–Sc": 4.09}}}, "structure_at_1.81_guests_per_nm2": {"guest's_place_among_the_atoms_between_counted_from_0": 24, "repeat_in_the_plane_A": [[5.7793, 0.0, 0.0], [2.8897, 9.584, 0.0]], "lower_crystal": {"fills_the_heights_below_A": 4.459, "vectors_A": [[5.7793, 0.0, 0.0], [2.8897, 9.584, 0.0], [2.8897, 2.6138, 1.2322]], "atoms_A": [["Sc", 4.335, 5.66, 5.075], ["Al", 2.891, 6.096, 7.54], ["Al", 5.78, 6.096, 7.54], ["Al", 4.335, 8.274, 6.307]]}, "atoms_between_A": [["Al", 2.888, 0.864, 5.078], ["Al", 5.782, 0.864, 5.078], ["Al", 7.225, 5.657, 5.086], ["Sc", 4.335, 5.654, 5.083], ["Al", 5.782, 3.475, 6.312], ["Al", 2.889, 3.475, 6.312], ["Al", 4.335, 8.271, 6.311], ["Sc", 7.225, 8.265, 6.31], ["Al", 4.335, 1.299, 7.54], ["Al", 5.78, 6.093, 7.549], ["Al", 2.891, 6.093, 7.549], ["Sc", 1.446, 1.298, 7.555], ["Al", 2.881, 8.697, 8.766], ["Al", 5.789, 8.697, 8.766], ["Sc", 4.335, 3.929, 8.783], ["Al", 1.446, 3.906, 8.8], ["Al", 5.78, 1.756, 9.99], ["Al", 2.891, 1.756, 9.989], ["Sc", 7.225, 6.506, 10.021], ["Al", 4.335, 6.519, 10.041], ["Sc", 4.335, 9.181, 11.193], ["Al", 7.225, 9.163, 11.275], ["Al", 5.762, 4.317, 11.302], ["Al", 2.909, 4.317, 11.302], ["W", 4.335, 2.124, 12.179], ["Al", 2.906, 7.027, 12.451], ["Al", 5.765, 7.026, 12.451], ["Al", 1.445, 2.198, 12.524], ["Al", 5.805, 0.109, 13.725], ["Al", 2.865, 0.109, 13.726], ["Al", 4.336, 4.881, 13.752], ["Sc", 7.225, 4.835, 13.804], ["Sc", 4.335, 2.279, 15.095], ["Al", 5.765, 7.099, 15.126], ["Al", 2.906, 7.098, 15.126], ["Al", 1.446, 2.315, 15.258], ["Al", 7.225, 9.222, 16.279], ["Al", 2.904, 4.483, 16.306], ["Al", 5.767, 4.483, 16.306], ["Sc", 4.335, 9.278, 16.353], ["Al", 4.335, 6.639, 17.567], ["Sc", 7.225, 6.633, 17.573], ["Al", 2.906, 1.843, 17.585], ["Al", 5.765, 1.843, 17.585], ["Al", 1.446, 4.011, 18.78], ["Sc", 4.335, 4.027, 18.798], ["Al", 2.889, 8.819, 18.801], ["Al", 5.781, 8.819, 18.801], ["Sc", 1.446, 1.409, 20.045], ["Al", 5.78, 6.201, 20.038], ["Al", 2.89, 6.202, 20.038], ["Al", 4.335, 1.417, 20.055], ["Al", 5.785, 3.593, 21.273], ["Al", 2.885, 3.593, 21.273], ["Al", 4.335, 8.379, 21.272], ["Sc", 7.225, 8.385, 21.268], ["Al", 2.889, 0.977, 22.51], ["Al", 5.781, 0.977, 22.51], ["Al", 7.225, 5.771, 22.504], ["Sc", 4.335, 5.768, 22.505]], "upper_crystal": {"fills_the_heights_above_A": 23.127, "vectors_A": [[-5.7793, 0.0, 0.0], [-2.8897, -9.584, 0.0], [-2.8897, -2.6138, 1.2322]], "atoms_A": [["Sc", 4.335, 4.031, 18.814], ["Al", 5.78, 3.595, 21.279], ["Al", 2.89, 3.595, 21.279], ["Al", 4.335, 1.417, 20.047]]}}, "run_times": ["r²SCAN relaxation between two leads, in our DFT code (108 atoms): 16 s on one H200.", "r²SCAN relaxation of a bicrystal and its third vector, in our DFT code, 4 runs (88 to 176 atoms): 26 to 82 s each on 32 vCPUs (AMD EPYC, AMD EPYC 9755, Intel Xeon).", "r²SCAN relaxation between two leads, in our DFT code, 2 runs (108 to 216 atoms): 194 to 200 s each on 32 vCPUs (AMD EPYC, Intel Xeon).", "r²SCAN transmission in our DFT code, 2 runs (156 to 312 atoms): 101 to 290 s each on one H100.", "PBEsol transmission in our DFT code, 3 runs (156 to 312 atoms): 63 to 252 s each on one H100.", "LAK transmission in our DFT code, 2 runs (156 to 312 atoms): 129 to 537 s each on one H100.", "r²SCAN transmission in our DFT code (156 atoms): 894 s on 32 vCPUs (Intel Xeon).", "LAK transmission in our DFT code (156 atoms): 2,196 s on 32 vCPUs (AMD EPYC 9755)."]}